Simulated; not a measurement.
{"formula": "BaO", "space_group": "Fm-3m", "property": "an insulator's quasiparticle gap, as photoemission measures it", "method": {"name": "a repeat of G₀W₀, starting from the crystal as relaxed in r²SCAN", "program": "VASP 6.6.1", "settings": {"start": "r²SCAN"}, "as_run": ["G₀W₀ was repeated only on a coarser k-mesh and with the smaller bases, with no estimate of the repeat's own error. The corrections for finer meshes and for the largest basis are our DFT code's in both results, and are unchecked."], "by_quantity": ["band gap, least direct gap: G₀W₀ from r²SCAN"], "the_first_calculation_in_general": "One step of many-body perturbation theory corrects a starting functional's band edges for screened exchange and correlation. Excitons, phonons and spin–orbit coupling, which usually lower absorption edges, are left out. Started from r²SCAN it averaged 0.1 eV above 24 simple solids' measured gaps, and started from HSE06 0.3, scattering by 0.2. From r²SCAN, shallow filled d levels left gaps too narrow, by 1.4 eV in CuCl and 0.5 in ZnO, probably partly because our basis is incomplete. Our DFT code calculates the quasiparticle levels. Our own scripts extrapolate them in plane waves and k-points, interpolate the corrections onto the crystal's denser bands, and for heavy atoms may estimate spin–orbit coupling from its effect in r²SCAN."}, "notes": ["VASP repeated G₀W₀ from r²SCAN on the ground state's structure, with its own PAW files, on 64 k-points. VASP also repeated the runs that extrapolate the basis, up to a cutoff of 400 eV in the screening, on a coarse mesh. The corrections for finer meshes and higher cutoffs are our DFT code's."], "caution": "Some of these results are doubtful; see the notes after them.", "structure": {"cell": {"a": 5.544}, "sites": [["Ba", "4a", 0, 0, 0], ["O", "4b", 0.5, 0.5, 0.5]], "relaxed_in": "r²SCAN", "starting_structure": "a measured one from the Crystallography Open Database"}, "values": {"band_gap_by_G₀W₀_from_r²SCAN_in_eV": 3.85, "least_direct_gap_by_G₀W₀_from_r²SCAN_in_eV": 3.85, "excess_of_the_least_direct_gap_over_the_band_gap_by_G₀W₀_from_r²SCAN_in_eV": 0}, "notes_on_the_results": {"notes": ["Band gap by G₀W₀: 3.85 eV with VASP's runs in place of those of our DFT code, against 3.84 from our DFT code alone.", "G₀W₀ was repeated only on a coarser k-mesh and with the smaller bases, with no estimate of the repeat's own error. The corrections for finer meshes and for the largest basis are our DFT code's in both results, and are unchecked."]}, "run_times": {"this_calculation": ["VASP, G₀W₀@r²SCAN quasiparticle energies with their ground state, 4 runs (2 atoms): from 24 s (2×2×2 k-mesh, 112 bands, 100 eV screening cutoff) to 80 s (2×2×2 k-mesh, 784 bands, 400 eV screening cutoff) on 16 vCPUs (AMD EPYC), summing to 3.0 min."]}}